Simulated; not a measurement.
{"formula": "Y2Ni3Cu4", "space_group": "Fmmm", "property": "plasma frequency and Fermi velocity", "method": {"name": "r²SCAN", "program": "The DFT code and BoltzTraP2 26.3.1", "known_error": "In our tests on 28 metals, its plasma frequencies missed the measured ones by 13% in the median and were mostly too high, most of all in the magnets Fe and FeSn, at 1.7 and 2.6 times the measured."}, "notes": ["BoltzTraP2 interpolated the bands from 828 irreducible k-points. The sums over the Fermi surface are at 300 K, without spin–orbit coupling. The plasma frequency is Drude's, unscreened. All electrons are taken to have one mean free path λ, which isn't calculated. Correlations that make electrons heavier are left out."], "values": {"plasma_frequency_eV": 3.49, "rms_fermi_velocity_1e5_m_per_s": 3.22, "resistivity_times_mean_free_path_1e-16_ohm_m2": 14.0, "lowest_plasma_frequency_eV": 3.02, "highest_plasma_frequency_eV": 3.8, "resistivity_times_mean_free_path_along_best_axis_1e-16_ohm_m2": 11.9, "resistivity_times_mean_free_path_along_worst_axis_1e-16_ohm_m2": 17.9}, "structure": {"cell": {"a": 4.838, "b": 8.613, "c": 12.482}, "sites": [["Y", "8i", 0, 0, 0.3688], ["Ni", "4a", 0, 0, 0], ["Ni", "8e", 0.25, 0.25, 0], ["Cu", "16m", 0, 0.1711, 0.1672]], "relaxed_in": "r²SCAN", "starting_structure": "a calculated one from the Alexandria database"}, "ground_state": {"method": "r²SCAN", "program": "dft", "energy_above_hull_meV_per_atom": 9, "magnetic_order": "none"}, "notes_on_the_results": {"notes": ["The plasma frequency is 3.80 eV along c, 3.59 along a and 3.02 along b, with a root mean square of 3.49. On their own k-mesh, these sums have 0.65 states per eV and atom at the Fermi level.", "The resistivity times λ is 11.9 × 10⁻¹⁶ Ω m² along c, 13.3 along a and 17.9 along b, with a harmonic mean of 14.0."]}, "run_times": {"this_property": ["r²SCAN single point with band energies (9 atoms, 384 k-points, bands at 120 k-points): 25 s on 4 vCPUs (AMD EPYC).", "r²SCAN single point with band energies, 4 runs (9 atoms, 384 k-points): from 12 s (bands at 280 k-points) to 21 s (bands at 828 k-points) on 16 vCPUs (AMD EPYC), summing to 62 s.", "BoltzTraP2, band interpolation and Boltzmann transport, 3 runs (9 atoms, 7 bands): from 3 s (120 irreducible k-points) to 7 s (828 irreducible k-points) on 4 vCPUs (AMD EPYC), summing to 13 s.", "Together these used 19 vCPU-minutes."]}}